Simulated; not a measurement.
{"formula": "Rb4Au2O", "space_group": "I4/mmm", "property": "effective masses", "method": {"name": "r²SCAN without spin–orbit coupling or phonons, as the bare bands' conductivity masses, averaged over each edge's carriers at 300 K", "program": "The DFT code and BoltzTraP2 26.3.1"}, "notes": ["A carrier's mass is the harmonic mean over directions.", "The distance to the next band is the least at one k-point, among the states within 0.1 eV of the edge.", "Spin–orbit coupling on its heavy atoms can change the masses markedly.", "Values are capped at 50 mₑ. A heavier mass is only rough, and the interpolation's noise can make it far too light.", "Coordinates of k are in the reciprocal axes of the conventional cell.", "The remaining notes are on the crystal's structure and ground state.", "In an intermetallic compound, boride, carbide or silicide of a transition metal, the gap in r²SCAN can be too wide as well as too narrow."], "caution": "Some of these results are doubtful; see the notes after them.", "values": {"electron_mass_mₑ": 0.55, "electron_masses_by_direction_mₑ": {"in the ab plane": 0.41, "along c": 1.6}, "electron_density_of_states_mass_mₑ": 1.5, "effective_density_of_conduction_states_at_300_K_per_cm3": 4.6e+19, "conduction_bottom_at": "near k = (0.52, 0, 0)", "distance_to_the_next_conduction_band_eV": 0.4, "hole_mass_mₑ": 1.6, "hole_masses_by_direction_mₑ": {"in the ab plane": 1.0, "along c": "over 50"}, "hole_density_of_states_mass_mₑ": 7.0, "effective_density_of_valence_states_at_300_K_per_cm3": 4.7e+20, "valence_top_at": "zone-boundary point k = (0, 0, 1)", "distance_to_the_next_valence_band_eV": 0.0}, "structure": {"cell": {"a": 5.478, "c": 17.281}, "sites": [["Rb", "4c", 0, 0.5, 0], ["Rb", "4e", 0, 0, 0.1553], ["Au", "4e", 0, 0, 0.3589], ["O", "2a", 0, 0, 0]], "relaxed_in": "r²SCAN", "starting_structure": "a calculated one, made by putting other elements into a structure from the Materials Project or the Crystallography Open Database and relaxing it with the learned potential PET-OMat"}, "ground_state": {"method": "r²SCAN", "program": "dft", "energy_above_hull_meV_per_atom": 24, "magnetic_order": "none"}, "notes_on_the_results": {"notes": ["Holes, whose edge lies at the zone-boundary point k = (0, 0, 1): 1.04 mₑ in the ab plane and over 330 along c, with a harmonic mean of 1.56. Their density-of-states mass, with all bands and valleys, is 7.00 mₑ. Two bands meet at the edge, to within 5 meV.", "The gap of these bands, 0.56 eV, is well under HSE06's with spin–orbit coupling, 1.25, so their edges may be other states than the real ones, or have other shapes."], "on_the_method": {"known_error": "These bands' gap is far from HSE06's, which our tests don't cover, and a light band's mass can then be off by a factor of two or more."}}, "run_times": {"this_property": ["r²SCAN single point with band energies, 2 runs (7 atoms, 100 k-points): 9 s (bands at 2 k-points) and 15 s (bands at 30 k-points) on 4 vCPUs (Intel Xeon).", "r²SCAN single point with band energies, 5 runs (7 atoms, 100 k-points): from 9 s (bands at 169 k-points) to 20 s (bands at 253 k-points) on 16 vCPUs (Intel Xeon), summing to 66 s.", "BoltzTraP2, band interpolation and Boltzmann transport (7 atoms, 5 bands, 656 irreducible k-points): 17 s on 4 vCPUs (AMD EPYC).", "Together these used 20 vCPU-minutes."]}}